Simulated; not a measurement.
{"formula": "NiO", "space_group": "Fm-3m", "property": "dielectric response", "method": {"name": "PBEsol+U (U = 6.2 eV on Ni) perturbation theory, at 0 K, in its magnetic order and averaged over that order's domains", "program": "dft", "known_error": "In our tests of PBEsol on magnetic insulators, nearly all with a U, the electronic permittivity was typically 17% above the measured one (17 crystals, whose mean errors ran from 5 to 40%), and the static one typically 15% off, mostly too high, and at worst by about 43% (19, many measured at room temperature)."}, "notes": ["The indices and the reflectance, at normal incidence, hold well below the gap and above the vibrations, and the polarisability is by Clausius and Mossotti's relation.", "The listed frequencies are harmonic, at Γ and transverse, with each degenerate set given once. Stability away from Γ wasn't calculated.", "The remaining notes are on the crystal's structure and ground state.", "In our tests on oxides of divalent Mn or Ni, the gap in r²SCAN with a U was mostly too narrow, by up to 1.8 eV.", "r²SCAN+U can choose the wrong magnetic order, or give one to a crystal that really has none."], "caution": "The crystal's structure or ground state is in some doubt; see the notes after the results.", "values": {"static_permittivity": 12.7, "electronic_permittivity": 5.8, "ionic_permittivity": 6.95, "refractive_index": 2.41, "principal_refractive_indices": [2.407, 2.407, 2.407], "birefringence": 0.0, "reflectance_below_the_gap": 0.171, "electronic_polarisability_Å3_per_formula_unit": 2.68, "static_permittivity_tensor": [[12.7, 0, 0], [0, 12.7, 0], [0, 0, 12.7]], "electronic_permittivity_tensor": [[5.8, 0, 0], [0, 5.8, 0], [0, 0, 5.8]], "born_charges_e": [{"site": "Ni", "mean": 2.19}, {"site": "O", "mean": -2.19}], "infrared_active_frequencies_cm-1": [384], "permittivity_that_each_adds": [6.95], "other_optical_frequencies_cm-1": [], "highest_polar_longitudinal_frequency_cm-1": 569}, "measured": ["The measured highest infrared-active phonon that isn't an LO mode is 399 cm⁻¹, at room temperature, by infrared reflectivity, on a single crystal (Kant et al., 2010).", "The measured static permittivity is 11.9, at 100 kHz and above, where it is constant, at 298 K, by dielectric spectroscopy, on a single crystal (Rao and Smakula, Journal of Applied Physics, 1965).", "The measured electronic permittivity is 5.25, at room temperature, by infrared reflectivity, on a single crystal (Kant et al., 2010).", "The measured refractive index is 2.37, for light of 671 nm (assessed by Fleischer et al., U.S. Geological Survey Bulletin 1627, 1984).", "A measured frequency includes anharmonicity, which a harmonic one leaves out, and a mode that the measurement doesn't see can lie higher.", "A static permittivity can change greatly with temperature where a phonon is soft.", "An index that is measured with visible or near-infrared light lies above its long-wavelength limit, and the more so the nearer the light is to the gap.", "Measured: electronic permittivity 5.4.", "Measured: electronic permittivity 5.7 (experimental column of Table I).", "Measured: electronic permittivity 5.7 (298 K).", "Measured: refractive index 2.37 (293 K).", "Measured: refractive index 2.37 (at 670.8 nm).", "Measured: refractive index 2.35 (at 800 nm).", "Measured: size of the birefringence 0.003 (at 590 nm, thin layer, single antiferromagnetic domain below Néel temperature, optic axis [111], approximate).", "Measured: static permittivity 12 (NaCl type).", "Measured: static permittivity 12 (298 K, above 100 kHz).", "Measured: zone-centre LO phonon 580 cm⁻¹.", "Measured: zone-centre LO phonon 560 cm⁻¹ (NaCl-type, 298 K, black NiO, cation deficient, infrared).", "Measured: zone-centre LO phonon 577 cm⁻¹ (298 K, neutron scattering)."], "structure": {"cell": {"a": 4.183}, "sites": [["Ni", "4a", 0, 0, 0], ["O", "4b", 0.5, 0.5, 0.5]], "relaxed_in": "r²SCAN+U (U = 2.4 eV on Ni)", "starting_structure": "a measured one from the Crystallography Open Database"}, "ground_state": {"method": "r²SCAN+U", "program": "dft", "energy_above_hull_meV_per_atom": 0, "magnetic_order": "antiferromagnetic"}, "notes_on_the_results": {"notes": ["Perturbation theory here doesn't take r²SCAN+U with spin, so the crystal was relaxed again in PBEsol+U, with a U of 6.2 eV on Ni. These results are for that crystal, and the structure that is given is the one from which it began. The new cell is 0.2% smaller, and its gap on the k-mesh is 3.10 eV.", "The ions' part of the static permittivity comes from the vibration at 384 cm⁻¹, whose kinetic energy is 79% O and 21% Ni.", "The structure's symmetry forbids piezoelectricity.", "The remaining notes are on the crystal's structure and ground state.", "The lowest calculated mixture of competing phases rests on the fitted energy of Ni, with which that metal's compounds are usually off by 0.1 eV for each of its atoms, and seldom by over 0.3. Alloys and other metal-rich compounds of Ni are left out in r²SCAN+U, and one of them might lower the mixture."]}, "run_times": {"this_property": ["PBEsol+U single point, 2 runs (4 atoms, spin-polarised): 8 s (1,323 k-points) and 10 s (256 k-points) on 4 vCPUs (Intel Xeon).", "PBEsol+U relaxation (4 atoms, 256 k-points, spin-polarised, 4 steps): 18 s on 4 vCPUs (Intel Xeon).", "PBEsol+U single point with band energies, 2 runs (4 atoms, 1,323 k-points, spin-polarised): 10 s (bands at 24 k-points) and 13 s (bands at 155 k-points) on 4 vCPUs (Intel Xeon).", "PBEsol+U DFPT Γ-point phonons, permittivity and Born charges with their ground state (4 atoms, 256 k-points, 256-point k-mesh for the field's response in a reduced basis, spin-polarised): 2.2 min on 4 vCPUs (Intel Xeon).", "Together these used 13 vCPU-minutes."]}}